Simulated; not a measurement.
{"formula": "Ba9Bi3N2", "space_group": "P-3m1", "property": "magnetic ground state among collinear orders", "method": {"name": "r²SCAN+rVV10", "program": "dft", "known_error": "On metals with no moment on V to Ni or in an f shell in our tests, it told rightly whether a magnet has a net moment or is an antiferromagnet in 4 of 7, gave moments to 7 of 18 that have no magnetic order, and made weak magnets' moments several times too large. Its competing phases and elements may have used any of our builds. Put on one zero, their energies agreed within 0.13 meV per atom in nine of ten, but about one magnetic run in fifty ended in another state."}, "notes": ["The values with spin–orbit coupling rest on a further run, with no atom moved and the spins started along c. All the others leave it out.", "The polarisation is averaged over about 0.1 eV.", "r²SCAN+rVV10 can give a metal moments that are too large, or that the real one lacks, and can choose the wrong order."], "caution": "Some of these results are doubtful; see the notes after them.", "values": {"magnetic_order": "ferromagnetic", "kind_of_order_is_decided_in_this_method": true, "net_moment_μB_per_formula_unit": 1.03, "magnetisation_T": 0.024, "spin_polarisation_at_fermi_level_percent": 3, "with_spin_orbit": {"net_spin_moment_μB_per_formula_unit": 0.9}, "without_it_on_the_same_k_points": {"net_spin_moment_μB_per_formula_unit": 0.88}, "list_of_orders": [{"order": "parallel spins", "energy_meV_per_magnetic_atom": 0}, {"order": "no moments", "energy_meV_per_magnetic_atom": 33}]}, "structure": {"cell": {"a": 7.779, "c": 9.558}, "sites": [["Ba", "3e", 0.5, 0, 0], ["Ba", "6i", 0.1722, 0.8278, 0.3241], ["Bi", "1a", 0, 0, 0], ["Bi", "2d", "1/3", "2/3", 0.6662], ["N", "2d", "1/3", "2/3", 0.181]], "relaxed_in": "r²SCAN+rVV10", "starting_structure": "a calculated one from the Alexandria database"}, "ground_state": {"method": "r²SCAN+rVV10", "program": "dft", "energy_above_hull_meV_per_atom": 57}, "notes_on_the_results": {"notes": ["By their coarse meshes of k-points, the list's energies can be several meV off.", "The moment lies between the atoms.", "This is the lowest state found from eight collinear starts. The list's distances and energies, per magnetic atom, are from rougher runs with fewer k-points, on the structure relaxed from parallel spins. With the two compared states relaxed and with the full k-points, the best other state lies 29 meV per magnetic atom higher. Most of the moment lies outside the spheres of the atoms that count as magnetic, so these energies aren't couplings between those atoms' spins. The atoms that count as magnetic here are 2/3 of the Ba and all of the N."]}}